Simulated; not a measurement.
{"formula": "YAgAl3", "space_group": "I4mm", "property": "electric field gradients and quadrupole couplings", "method": {"name": "r²SCAN", "program": "dft", "known_error": "In our tests on 74 crystals, 83 quadrupole couplings of various elements lay typically 10% from the measured ones, and within 25% four times in five, though small ones can be far off."}, "notes": ["The gradients are for atoms at rest. Vzz is the tensor's principal value of largest size. A coupling is the size of eQVzz/h, for the isotope's tabulated quadrupole moment Q (Stone, IAEA, INDC(NDS)-0833, 2021). A site's number counts its element's sites in the structure's order."], "caution": "Some of these results are doubtful; see the notes after them.", "structure": {"cell": {"a": 4.158, "c": 11.331}, "sites": [["Y", "2a", 0, 0, 0], ["Ag", "2a", 0, 0, 0.3726], ["Al", "2a", 0, 0, 0.5909], ["Al", "4b", 0, 0.5, 0.2369]], "relaxed_in": "r²SCAN", "starting_structure": "a calculated one from the Alexandria database"}, "values": {"sites": {"Y": {"Vzz_1e21_V_per_m2": 4.76, "asymmetry": 0.0}, "Ag": {"Vzz_1e21_V_per_m2": -3.07, "asymmetry": 0.0}, "Al1": {"Vzz_1e21_V_per_m2": -0.89, "asymmetry": 0.0, "Vzz_axis": "along c (towards a neighbouring Ag)", "isotope": "27Al", "quadrupole_coupling_size_MHz": 3.15, "highest_NQR_line_MHz": 0.945}, "Al2": {"Vzz_1e21_V_per_m2": -1.23, "asymmetry": 0.55, "Vzz_axis": "along c", "isotope": "27Al", "quadrupole_coupling_size_MHz": 4.36, "highest_NQR_line_MHz": 1.24}}}, "ground_state": {"method": "r²SCAN", "program": "dft", "energy_above_hull_meV_per_atom": 4, "magnetic_order": "none"}, "notes_on_the_results": {"notes": ["By Löwdin's projections, Al1's p orbital along the axis of Vzz holds 0.88 electrons, and the two across it 0.80 each on average; Al2's p orbital along the axis of Vzz holds 0.91 electrons, and the two across it 0.74 each on average. These counts move charge from anions to cations, so they compare only between sites with like neighbours, and to about 0.03 electron. In our tests an imbalance of under 0.2 electron followed the gradient poorly.", "At Y and Ag, a coarser mesh of k-points may change the gradient by up to a quarter, or by 0.04 × 10²¹ V/m² where it is small.", "The remaining notes are on the crystal's structure and ground state.", "Learned potentials relaxed some other structures of this formula and put them higher, and DFT didn't calculate them, so one may still be lower."]}, "run_times": {"this_property": ["r²SCAN single point with electric field gradients, 2 runs (5 atoms): 9 s (1,944 k-points) and 18 s (4,000 k-points) on 4 vCPUs (AMD EPYC).", "r²SCAN single point (5 atoms, 864 k-points): 10 s on 4 vCPUs (AMD EPYC).", "Together these used 2.5 vCPU-minutes."]}}